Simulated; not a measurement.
{"step": "BH3* → BH2* + H*", "covered_by": "acac*, 3 in the cell, or 1.7 a nm²", "abbreviations": {"acac": "acetylacetonate, C5H7O2"}, "face": "Rh(211)", "about": "Part of a network of reactions for the thermal atomic layer deposition of Rh on itself. The slab was cut from the crystal at rev-vdW-DF2's lattice (a = 3.811 Å), and is 8.4 Å thick, with its lowest 50% of atoms held. It has (111) terraces three atoms wide, between (100) steps. In rev-vdW-DF2's tests of this slab with Cl, CO and an adatom, a finer k-mesh than the energies' moved an energy of adsorption by up to 0.02 eV (1.3%), a wider cell (where the site was the same) by 0.006 eV (0.4%), and more held layers by 0.03 eV (1.7%), where the percentages are of those energies' mean size. The clean slab has no moment in rev-vdW-DF2, but r²SCAN+rVV10 has a magnetic state that is 2 meV an atom lower, which isn't used.", "method": "Plane-wave PAW DFT in our DFT code. rev-vdW-DF2 made the structures and vibrations, from starts that learned potentials proposed, and r²SCAN+rVV10, optB88-vdW and RPBE are single points on those structures. optB88-vdW is close kin to rev-vdW-DF2, so their agreement shows little. RPBE has no dispersion, so it binds large fragments too weakly, to the slab and to each other. A star marks what is adsorbed. Energies are electronic, with no zero-point energy unless they say so. PET-MAD ran with D3 dispersion. The slab is Rh120, with its lowest 60 atoms held, in a cell of 1.78 nm² by 25 Å, with a dipole correction. Its k-mesh is 2×2 shifted for structures and 2×2 shifted for energies, which are extrapolated from a Gaussian smearing of 0.2 eV. Each energy had a search for lower electronic states. rev-vdW-DF2's also tested for a magnet, and the other methods have spin only where it found one. In a bond or a structure the slab's atoms are marked (s) and the layer's (l), and z is from the slab's highest atom under the layer alone. Atoms count as bonded within 1.22 times the sum of their covalent radii plus 0.1 Å, and hollows of different stacking aren't told apart. Wavenumbers are with the slab held still, so by the reduced mass the stretch of a bond to one of its atoms is too low, by up to about half where that atom is much the lighter. The layer is held still too, so the stretch of a heavy atom's bond to one of its light atoms can be several times too low. The layer's copies are spectators, and whatever the equation names is added to them. Every structure has that same count, which stay whole on the slab but are arranged anew, and its energy is taken against the layer alone, as its own search arranged it, which needn't be the lowest way. What is added can squeeze the spectators into the rest of a small cell, which can cost more than on a wide face at this coverage. Only a metal atom that is added, bare or in a complex, may bond to spectators, and not if one of its ligands is their like. Any other bond to one counts as another species, and so as another step. Whether such a layer would form, or last at a process's temperature, isn't tested here. Each reactant and product is at its lowest found, in a cell of its own with the whole layer.", "the_layer_alone_in_rev-vdW-DF2": {"copies_by_their_bonds": {"C to 1 Rh (×2); O to 1 Rh (×2)": 2, "C to 1 Rh (×3); O to 1 Rh (×2)": 1}}, "search": "The learned potential PET-MAD began 18 scans and 40 guesses with the bonds half made, tried tops in 64 further arrangements of the spectators, and refined the lowest. DFT tried 2 of its lowest paths, and a lower one may exist. Moves between sites, of the spectators too, are taken to be faster than the step.", "known_errors": ["Against 15 barriers of small molecules on Ru, Rh, Ir and NiAl, derived from measurements (three are those of functionals that match molecular beams, one of them RPBE), the mean absolute error was 0.41 eV (46% of the mean size) in rev-vdW-DF2, 0.50 (55%) in r²SCAN+rVV10, 0.35 (39%) in optB88-vdW and 0.16 (18%) in RPBE. On average rev-vdW-DF2 put the 7 from the gas 0.56 eV (77%) too low, the 5 splittings on the surface 0.29 eV (31%) too low and the 3 recombinations 0.28 eV (22%) too high. In rev-vdW-DF2, 29 differences between them of over 0.2 eV (0.87 on average) were 58% off, and 86% had the right sign. So rev-vdW-DF2 missed our pass mark (0.2 eV and 25%, with differences under 50% off and 85% right in sign). RPBE met it. Trends between faces are barely tested. No measured case had a halogen, a precursor or a large ligand, or was on Mo or a silicide.", "That check is of clean faces. Among spectators only two values were checked, water's binding among O on Ru and CO's barrier to burning among O on Rh (with 0.44 of a layer, against the measured 0.5), and the mean absolute error was 0.18 eV (20% of the mean size) in rev-vdW-DF2, 0.33 (37%) in r²SCAN+rVV10, 0.18 (21%) in optB88-vdW and 0.27 (30%) in RPBE. These are too few for a pass.", "A lower arrangement may exist. A fragment that is no step's reactant has seldom had such a start.", "Of 161 random states and tops on covered faces, a search twice as long from another seed found one lower by over 0.1 eV for 29 (18%), by 1.12 eV at most, and only a higher one for 25. It found one for 1 of the 2 that had none.", "In 14 random cases with no spin in the narrower cells, VASP's r²SCAN+rVV10 gave the saddles' heights over their two ends within 0.008 eV of this program's on average (1.0% of their mean size), and 0.04 eV at worst."], "outcome": "The top is a saddle that was converged on DFT's forces, with a negative curvature along its mode. DFT relaxations from its two sides gave the structures before and after it. Those could stop at 0.05 eV/Å, so either may be a shelf and no true minimum.", "top_above_the_reactants_eV": {"covered": {"rev-vdW-DF2": 0.08, "r²SCAN+rVV10": 0.05, "optB88-vdW": 0.17, "RPBE": 0.21, "range": "0.16 eV, 125% of their mean size (0.12 eV without RPBE)"}, "clean": {"rev-vdW-DF2": 0.21, "r²SCAN+rVV10": 0.23, "optB88-vdW": 0.18, "RPBE": 0.15}}, "top_above_the_free_molecule_eV": {"covered": {"rev-vdW-DF2": -2.63, "r²SCAN+rVV10": -2.97, "optB88-vdW": -2.34, "RPBE": -1.86, "range": "1.11 eV, 45% of their mean size (0.63 eV without RPBE)", "signs": "agree"}, "clean": {"rev-vdW-DF2": -2.52, "r²SCAN+rVV10": -2.83, "optB88-vdW": -2.33, "RPBE": -2.0}}, "top_above_the_products_eV": {"covered": {"rev-vdW-DF2": 0.48, "r²SCAN+rVV10": 0.5, "optB88-vdW": 0.48, "RPBE": 0.53, "range": "0.05 eV, 10% of their mean size (0.02 eV without RPBE)"}, "clean": {"rev-vdW-DF2": 0.63, "r²SCAN+rVV10": 0.7, "optB88-vdW": 0.53, "RPBE": 0.49}}, "reaction_energy_eV": {"covered": {"rev-vdW-DF2": -0.4, "r²SCAN+rVV10": -0.45, "optB88-vdW": -0.32, "RPBE": -0.32, "range": "0.13 eV, 35% of their mean size (0.13 eV without RPBE)", "signs": "agree"}, "clean": {"rev-vdW-DF2": -0.42, "r²SCAN+rVV10": -0.47, "optB88-vdW": -0.35, "RPBE": -0.34}}, "rise_of_the_top_from_the_clean_face_eV": {"rev-vdW-DF2": -0.11, "r²SCAN+rVV10": -0.14, "optB88-vdW": -0.01, "RPBE": 0.14, "range": "0.28 eV, of values near zero (0.13 eV without RPBE)", "signs": "differ, but only by RPBE's"}, "rates": {"about": "By transition-state theory, at kT/h over the highest in free energy of the top and the two sides, with no tunnelling, diffusion or count of equivalent paths. Where two fragments meet, a constant is per site, and is to be multiplied by both coverages. The adsorbate's atoms vibrate harmonically on a rigid slab, with imaginary modes and those under 50 cm⁻¹ raised to that, which understates the entropy of what is loosely bound. They leave out the layer's own vibrations and the entropy of its arrangements.", "°C": [200, 300, 400], "forward": {"rev-vdW-DF2_zero_point_change_to_the_top_eV": -0.1, "rev-vdW-DF2_prefactor_over_the_top_at_300_°C_per_s": "1.3e+13", "log10_rate_constant_per_s": {"rev-vdW-DF2": [13.0, 13.1, 13.1], "r²SCAN+rVV10": [13.0, 13.1, 13.1], "optB88-vdW": [12.4, 12.6, 12.7], "RPBE": [11.9, 12.2, 12.4], "range": [1.1, 0.9, 0.7], "range_without_RPBE": [0.6, 0.5, 0.4]}}, "backward": {"rev-vdW-DF2_zero_point_change_to_the_top_eV": 0.01, "rev-vdW-DF2_prefactor_over_the_top_at_300_°C_per_s": "6.0e+12", "log10_rate_constant_per_s": {"rev-vdW-DF2": [7.2, 8.2, 8.9], "r²SCAN+rVV10": [6.7, 7.8, 8.5], "optB88-vdW": [7.5, 8.5, 9.1], "RPBE": [7.0, 8.0, 8.8], "range": [0.8, 0.7, 0.6], "range_without_RPBE": [0.8, 0.7, 0.6]}}, "from_the_gas": {"about": "Of an ideal gas that is trapped at every collision, and then either leaves or takes this step, on 15 sites a nm². It assumes a free way to where the path begins, which may be a ready hole in the layer, so the real chance may be orders of magnitude lower.", "collisions_per_site_and_s_at_10_Pa": [22000.0, 20000.0, 18000.0], "log10_chance_per_collision_if_the_way_in_is_free": {"rev-vdW-DF2": [0.0, 0.0, 0.0], "r²SCAN+rVV10": [0.0, 0.0, 0.0], "optB88-vdW": [0.0, 0.0, 0.0], "RPBE": [0.0, 0.0, 0.0], "range": [0.0, 0.0, 0.0], "range_without_RPBE": [0.0, 0.0, 0.0]}}}, "in_rev-vdW-DF2": {"apart": {"BH3*": "B to 3 Rh; H to 1 Rh (×3)", "BH2*": "B to 5 Rh; H to 2 Rh; H to 1 Rh", "H*": "H to 2 Rh"}, "along_the_path": {"before": {"eV_against_the_top_on_the_structures_mesh": -0.02, "parting_B1–H4_Å": 1.48, "bonded": "B to 4 Rh; H to 1 Rh (×2); H to 2 Rh"}, "top": {"eV_against_the_top_on_the_structures_mesh": 0.0, "parting_B1–H4_Å": 1.75, "bonded": "B to 4 Rh; H to 1 Rh (×2); H to 2 Rh"}, "after": {"eV_against_the_top_on_the_structures_mesh": -0.26, "parting_B1–H4_Å": 2.96, "bonded": "B to 5 Rh; H to 2 Rh (×2); H to 1 Rh"}}, "at_the_top": {"bonds_to_the_slab_Å": {"B1–Rh(s)": [2.08, 2.18, 2.34, 2.39], "H2–Rh(s)": [1.82], "H3–Rh(s)": [1.85], "H4–Rh(s)": [1.74, 1.84]}, "own_bonds_Å": {"B1–H2": 1.32, "B1–H3": 1.32}, "bader_charge_e": -0.1, "bader_charges_e": {"B1": 0.84, "H2": -0.4, "H3": -0.4, "H4": -0.14}, "work_function_eV": {"the_layer_alone": 4.52, "with_it": 4.53}, "wavenumbers_cm-1": "333i 236 330 476 515 674 741 843 1220 1316 1683 1763", "to_the_nearest_spectators_Å": ["H3–H(l) 2.56", "H4–H(l) 2.72", "H3–H(l) 3.08"], "structure_Å": "B1 0.00 0.00 0.13; H2 -0.90 0.26 1.07; H3 1.11 0.15 0.82; H4 -0.11 -1.74 0.24; Rh(s) -0.19 1.21 -1.55; Rh(s) 0.37 -1.49 -1.42; Rh(s) 2.17 0.31 -0.69; Rh(s) -2.28 0.71 -0.03; Rh(s) -1.91 -1.95 -0.07; H(l) 2.86 -0.15 2.66; H(l) 0.87 -3.54 2.03; H(l) 1.28 2.53 2.78"}}, "notes": ["Some of the clean face's values are from a cell of another width."], "doubts": ["The barrier to getting through the layer from the gas has no estimate here, and may be what limits this step.", "Some of these results are doubtful; see the notes after them."], "notes_on_the_results": {"doubts": ["In rev-vdW-DF2 2 of 4 starts of BH2* didn't stay as they were. The lowest of those became BH* + H*, 0.29 eV below the given state, which may be short-lived."]}, "run_times": ["a search for a fragment's layers with the learned potential PET-MAD (260 atoms): 11,988 s on 16 vCPUs (AMD EPYC).", "anneals by molecular dynamics, and relaxations with a learned potential, and not DFT (162 atoms): 139 s on one shared H100.", "relaxations with a learned potential, and not DFT (162 atoms): 3 s on one shared H100.", "rev-vdW-DF2 relaxation of a slab in our DFT code, 4 runs (162 atoms): 449 to 1,946 s each on 16 vCPUs (AMD EPYC).", "rev-vdW-DF2 single point on a slab in our DFT code, with a search for lower electronic states, 4 runs (162 to 166 atoms): 250 to 1,675 s each on 16 vCPUs (AMD EPYC, Intel Xeon).", "a search for a fragment's poses with the learned potential PET-MAD (124 atoms): 237 s on 16 vCPUs (AMD EPYC).", "a search for a step's saddles with the learned potential PET-MAD, 2 runs (124 to 166 atoms): 1,080 to 2,490 s each on 16 vCPUs (AMD EPYC, Intel Xeon).", "a search for a fragment's poses among spectators with the learned potential PET-MAD (166 atoms): 913 s on 16 vCPUs (Intel Xeon).", "rev-vdW-DF2 search for a saddle and its ends in our DFT code, with the learned potential PET-MAD choosing the steps (166 atoms): 2,935 s on 16 vCPUs (Intel Xeon).", "r²SCAN+rVV10 single point on a slab in our DFT code, with a search for lower electronic states, 2 runs (162 to 166 atoms): 286 to 383 s each on 16 vCPUs (AMD EPYC).", "optB88-vdW single point on a slab in our DFT code, with a search for lower electronic states, 2 runs (162 to 166 atoms): 106 to 118 s each on 16 vCPUs (AMD EPYC).", "RPBE single point on a slab in our DFT code, with a search for lower electronic states, 2 runs (162 to 166 atoms): 111 to 128 s each on 16 vCPUs (AMD EPYC, Intel Xeon).", "rev-vdW-DF2 force constants of an adsorbate by finite differences in our DFT code (166 atoms): 1,376 s on 16 vCPUs (AMD EPYC)."]}